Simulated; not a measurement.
{"formula": "Li2O2", "space_group": "Pnma", "property": "infrared spectrum", "method": {"name": "r²SCAN, from the harmonic vibrations at Γ and the Born charges", "program": "dft", "known_error": "In our tests of r²SCAN on 200 measured infrared and Raman lines of 41 crystals, half of the frequencies were within 1.6% and nine in ten within 7%, soft ones worst, but no intensity was compared with a measurement."}, "notes": ["By symmetry, the optical modes are 7Ag + 5B1g + 7B2g + 5B3g, seen in Raman spectra alone; 6B1u + 4B2u + 6B3u, seen in infrared spectra alone; and 5Au, seen in neither.", "Only a few kinds of bond are examined in naming a mode's motion, so it may also stretch others.", "The lines are at their harmonic, transverse frequencies. Stability away from Γ wasn't calculated. Intensities are areas, averaged over directions and for a mole of the formula as it's written. A relative one has the largest as 100, and is null where symmetry forbids the line. Brackets give the direction of the field that is absorbed. Only the main shares of the kinetic energy are given.", "The remaining notes are on the crystal's structure and ground state.", "The gap in r²SCAN is typically 20 to 30% too narrow, by our tests."], "caution": "The crystal's structure or ground state is in some doubt; see the notes after the results.", "structure": {"cell": {"a": 5.306, "b": 3.955, "c": 6.134}, "sites": [["Li", "4c", 0.0693, 0.25, 0.1373], ["Li", "4c", 0.0981, 0.25, 0.6104], ["O", "8d", 0.2489, 0.5588, 0.3765]], "relaxed_in": "r²SCAN", "starting_structure": "a calculated one from the Alexandria database"}, "values": {"infrared_active_lines": 16, "strongest_line_cm-1": 273, "its_intensity_km_per_mol": 368, "total_intensity_km_per_mol": 1306, "highest_polar_longitudinal_frequency_cm-1": 873, "lines": [{"frequency_cm-1": 91, "symmetry": "Au", "relative_intensity": null, "raman_active": false, "kinetic_energy": "O 95%", "motion": "shifts O₂ groups"}, {"frequency_cm-1": 103, "symmetry": "B1g", "relative_intensity": null, "raman_active": true, "kinetic_energy": "O 100%", "motion": "shifts O₂ groups"}, {"frequency_cm-1": 106, "symmetry": "B3g", "relative_intensity": null, "raman_active": true, "kinetic_energy": "O 99%", "motion": "shifts O₂ groups"}, {"frequency_cm-1": 211, "symmetry": "B2u (∥ b)", "relative_intensity": 0, "raman_active": false, "kinetic_energy": "O 100%", "motion": "turns O₂ groups"}, {"frequency_cm-1": 213, "symmetry": "Au", "relative_intensity": null, "raman_active": false, "kinetic_energy": "O 97%", "motion": "turns O₂ groups"}, {"frequency_cm-1": 228, "symmetry": "Ag", "relative_intensity": null, "raman_active": true, "kinetic_energy": "O 85%, Li 15%", "motion": "shifts O₂ groups"}, {"frequency_cm-1": 263, "symmetry": "B1g", "relative_intensity": null, "raman_active": true, "kinetic_energy": "O 91%", "motion": "turns O₂ groups"}, {"frequency_cm-1": 267, "symmetry": "B1u (∥ c)", "relative_intensity": 8, "raman_active": false, "kinetic_energy": "O 63%, Li 37%", "motion": "shifts O₂ groups"}, {"frequency_cm-1": 273, "symmetry": "B2u (∥ b)", "relative_intensity": 100, "raman_active": false, "kinetic_energy": "Li 67%, O 33%"}, {"frequency_cm-1": 285, "symmetry": "B3u (∥ a)", "relative_intensity": 8, "raman_active": false, "kinetic_energy": "Li 73%, O 27%"}, {"frequency_cm-1": 287, "symmetry": "Ag", "relative_intensity": null, "raman_active": true, "kinetic_energy": "O 79%, Li 21%", "motion": "shifts O₂ groups"}, {"frequency_cm-1": 287, "symmetry": "Au", "relative_intensity": null, "raman_active": false, "kinetic_energy": "Li 62%, O 38%"}, {"frequency_cm-1": 306, "symmetry": "B1g", "relative_intensity": null, "raman_active": true, "kinetic_energy": "O 62%, Li 38%", "motion": "turns O₂ groups"}, {"frequency_cm-1": 333, "symmetry": "Au", "relative_intensity": null, "raman_active": false, "kinetic_energy": "O 62%, Li 38%", "motion": "turns O₂ groups"}, {"frequency_cm-1": 335, "symmetry": "B1g", "relative_intensity": null, "raman_active": true, "kinetic_energy": "Li 52%, O 48%"}, {"frequency_cm-1": 335, "symmetry": "B3g", "relative_intensity": null, "raman_active": true, "kinetic_energy": "O 61%, Li 39%", "motion": "turns O₂ groups"}, {"frequency_cm-1": 336, "symmetry": "Ag", "relative_intensity": null, "raman_active": true, "kinetic_energy": "Li 91%"}, {"frequency_cm-1": 342, "symmetry": "B1u (∥ c)", "relative_intensity": 18, "raman_active": false, "kinetic_energy": "Li 65%, O 35%"}, {"frequency_cm-1": 350, "symmetry": "B2g", "relative_intensity": null, "raman_active": true, "kinetic_energy": "O 67%, Li 33%", "motion": "shifts O₂ groups"}, {"frequency_cm-1": 354, "symmetry": "Au", "relative_intensity": null, "raman_active": false, "kinetic_energy": "Li 92%"}, {"frequency_cm-1": 360, "symmetry": "B2g", "relative_intensity": null, "raman_active": true, "kinetic_energy": "Li 51%, O 49%"}, {"frequency_cm-1": 362, "symmetry": "B3u (∥ a)", "relative_intensity": 45, "raman_active": false, "kinetic_energy": "Li 68%, O 32%"}, {"frequency_cm-1": 362, "symmetry": "B2u (∥ b)", "relative_intensity": 11, "raman_active": false, "kinetic_energy": "O 89%", "motion": "turns O₂ groups"}, {"frequency_cm-1": 374, "symmetry": "B3g", "relative_intensity": null, "raman_active": true, "kinetic_energy": "O 72%, Li 28%", "motion": "turns O₂ groups"}, {"frequency_cm-1": 379, "symmetry": "Ag", "relative_intensity": null, "raman_active": true, "kinetic_energy": "Li 93%"}, {"frequency_cm-1": 395, "symmetry": "B3u (∥ a)", "relative_intensity": 18, "raman_active": false, "kinetic_energy": "Li 53%, O 47%"}, {"frequency_cm-1": 399, "symmetry": "B2g", "relative_intensity": null, "raman_active": true, "kinetic_energy": "Li 60%, O 40%"}, {"frequency_cm-1": 405, "symmetry": "B3g", "relative_intensity": null, "raman_active": true, "kinetic_energy": "O 66%, Li 34%", "motion": "turns O₂ groups"}, {"frequency_cm-1": 411, "symmetry": "B2u (∥ b)", "relative_intensity": 0, "raman_active": false, "kinetic_energy": "Li 92%"}, {"frequency_cm-1": 427, "symmetry": "B2g", "relative_intensity": null, "raman_active": true, "kinetic_energy": "Li 87%"}, {"frequency_cm-1": 430, "symmetry": "B1u (∥ c)", "relative_intensity": 76, "raman_active": false, "kinetic_energy": "Li 79%, O 21%"}, {"frequency_cm-1": 433, "symmetry": "B3g", "relative_intensity": null, "raman_active": true, "kinetic_energy": "Li 99%"}, {"frequency_cm-1": 445, "symmetry": "B2g", "relative_intensity": null, "raman_active": true, "kinetic_energy": "Li 77%, O 23%"}, {"frequency_cm-1": 448, "symmetry": "Ag", "relative_intensity": null, "raman_active": true, "kinetic_energy": "Li 90%"}, {"frequency_cm-1": 468, "symmetry": "B3u (∥ a)", "relative_intensity": 51, "raman_active": false, "kinetic_energy": "Li 85%, O 15%"}, {"frequency_cm-1": 471, "symmetry": "B1u (∥ c)", "relative_intensity": 20, "raman_active": false, "kinetic_energy": "Li 88%"}, {"frequency_cm-1": 507, "symmetry": "Ag", "relative_intensity": null, "raman_active": true, "kinetic_energy": "Li 88%"}, {"frequency_cm-1": 529, "symmetry": "B1g", "relative_intensity": null, "raman_active": true, "kinetic_energy": "Li 100%"}, {"frequency_cm-1": 598, "symmetry": "B3u (∥ a)", "relative_intensity": 0, "raman_active": false, "kinetic_energy": "Li 92%"}, {"frequency_cm-1": 605, "symmetry": "B1u (∥ c)", "relative_intensity": 0, "raman_active": false, "kinetic_energy": "Li 99%"}, {"frequency_cm-1": 606, "symmetry": "B2g", "relative_intensity": null, "raman_active": true, "kinetic_energy": "Li 91%"}, {"frequency_cm-1": 872, "symmetry": "B2g", "relative_intensity": null, "raman_active": true, "kinetic_energy": "O 99%", "motion": "stretches O–O"}, {"frequency_cm-1": 872, "symmetry": "B1u (∥ c)", "relative_intensity": 0, "raman_active": false, "kinetic_energy": "O 99%", "motion": "stretches O–O"}, {"frequency_cm-1": 873, "symmetry": "B3u (∥ a)", "relative_intensity": 0, "raman_active": false, "kinetic_energy": "O 100%", "motion": "stretches O–O"}, {"frequency_cm-1": 873, "symmetry": "Ag", "relative_intensity": null, "raman_active": true, "kinetic_energy": "O 99%", "motion": "stretches O–O"}]}, "ground_state": {"method": "r²SCAN", "program": "dft", "energy_above_hull_meV_per_atom": 15, "magnetic_order": "none"}, "notes_on_the_results": {"notes": ["The Born charges, as means over directions and each element's atoms, are 1.04 for Li and −1.04 for O.", "The remaining notes are on the crystal's structure and ground state.", "The crystal lies 15 meV per atom above another structure of this formula, one from the Materials Project in space group P6_3/mmc."]}, "run_times": {"this_property": ["r²SCAN DFPT Γ-point phonons, permittivity and Born charges with their ground state (16 atoms, 72 k-points, further k-points of its own for the field's response): 33 s on 16 vCPUs (Intel Xeon)."]}}